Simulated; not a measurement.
{"formula": "Ba2AgSbO6", "space_group": "I4/m", "property": "electronic permittivity and Born charges", "method": {"name": "HSE06 perturbation theory, with the ions held, on the structure from r²SCAN", "program": "dft", "known_error": "In our tests of HSE06 on 19 crystals without moments, the electronic permittivity was typically 2% from the measured one, and at worst 35% too low."}, "notes": ["The indices and the reflectance, at normal incidence, hold well below the gap and above the vibrations, and the polarisability is by Clausius and Mossotti's relation. A single permittivity is a mean over directions, and the single index and the reflectance follow from the mean electronic permittivity. The principal indices are listed lowest first, and the birefringence is their spread.", "Tensors have x along a and y in the plane of a and b, and a Born tensor is that of the atom at its site's listed position, with a row for each direction of the field. An element's sites are numbered in the structure's order.", "The structure's stability wasn't tested in HSE06.", "The values leave out spin–orbit coupling.", "The remaining notes are on the crystal's structure and ground state.", "In our tests on oxides and fluorides of Cu or Ag that is beyond divalent, the gap in r²SCAN was typically 45 to 65% narrower than HSE06's, which may itself be too wide."], "caution": "Some of these results are doubtful; see the notes after them.", "values": {"electronic_permittivity": 5.91, "refractive_index": 2.43, "principal_refractive_indices": [2.061, 2.596, 2.596], "birefringence": 0.535, "reflectance_below_the_gap": 0.174, "electronic_polarisability_Å3_per_formula_unit": 21.6, "electronic_permittivity_tensor": [[6.74, 0, 0], [0, 6.74, 0], [0, 0, 4.25]], "born_charges_e": [{"site": "Ag", "mean": 2.6, "tensor": [[3.32, 0.45, 0], [-0.45, 3.32, 0], [0, 0, 1.16]]}, {"site": "Ba", "mean": 2.78, "tensor": [[2.68, 0.06, 0], [-0.06, 2.68, 0], [0, 0, 2.99]]}, {"site": "Sb", "mean": 6.38, "tensor": [[7.92, -1.77, 0], [1.77, 7.92, 0], [0, 0, 3.31]]}, {"site": "O1", "mean": -2.36, "tensor": [[-2.43, 0.17, 0], [-0.17, -2.43, 0], [0, 0, -2.22]]}, {"site": "O2", "mean": -2.46, "tensor": [[-2.89, -1.3, 0], [-1.73, -2.98, 0], [0, 0, -1.5]]}]}, "structure": {"cell": {"a": 5.629, "c": 9.213}, "sites": [["Ag", "2a", 0, 0, 0], ["Ba", "4d", 0, 0.5, 0.25], ["Sb", "2b", 0, 0, 0.5], ["O", "4e", 0, 0, 0.2896], ["O", "8h", 0.201, 0.2992, 0]], "relaxed_in": "r²SCAN", "starting_structure": "a calculated one from the Alexandria database"}, "ground_state": {"method": "r²SCAN", "program": "dft", "energy_above_hull_meV_per_atom": 28, "magnetic_order": "none"}, "notes_on_the_results": {"notes": ["Where the gap without exact exchange is narrow or closed, as it is here, HSE06's electronic permittivity can be far off."]}, "run_times": {"this_property": ["HSE06 single point (10 atoms, 4×4×4 k-mesh): 14 s on 16 vCPUs (AMD EPYC).", "HSE06 DFPT permittivity and Born charges with their ground state (10 atoms, 4×4×4 k-mesh, further k-points of its own for the field's response): 70 s on 16 vCPUs (AMD EPYC).", "Together these used 22 vCPU-minutes."]}}